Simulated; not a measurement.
{"formula": "YScN2", "space_group": "R-3m", "property": "Seebeck coefficient against doping and temperature", "of": {"carriers": "holes"}, "method": {"name": "Boltzmann equation at a constant relaxation time, on r²SCAN's bands with spin–orbit coupling", "program": "The DFT code and BoltzTraP2 26.3.1", "known_error": "In our tests on 18 doped crystals with gaps under 1 eV in r²SCAN, it missed 76 measured coefficients by 24 μV/K in the median, and nine in ten by under 100."}, "notes": ["BoltzTraP2 interpolated the bands from 341 k-points that symmetry leaves distinct, and misses further points near the edges by about 1 meV.", "The undoped values hang on the gap, and the coefficient above all on the assumption that electrons and holes have the same relaxation time. At 300 K they hold only for a perfect crystal, since a real one's defects can outnumber so few carriers.", "Each mass is that of one parabolic band with as many holes and the same conductivity or Seebeck coefficient. Those are of the holes alone, and count the undoped crystal's own among them.", "The values without an axis are for grains of all orientations side by side.", "While one sign of carrier conducts, the coefficient depends on how the relaxation time changes with energy, and not on its length. The second set of values has scattering in proportion to the density of states, which in doped crystals missed measurements by more, nearly always falling short, and sometimes had the wrong sign.", "Doping only moves the Fermi level in the static crystal's bands, which is crude at 10²¹ per cm³. Phonon drag and polarons are left out, and whether the crystal can be so doped or so heated isn't calculated."], "caution": "Some of these results are doubtful; see the notes after them.", "structure": {"cell": {"a": 3.326, "c": 16.288}, "sites": [["Y", "3a", 0, 0, 0], ["Sc", "3b", 0, 0, 0.5], ["N", "6c", 0, 0, 0.2452]], "relaxed_in": "r²SCAN", "starting_structure": "a calculated one from the Materials Project"}, "values": {"net_doping_per_cm3": [1e+18, 1e+19, 1e+20, 1e+21], "seebeck_coefficient_microvolt_per_K": {"300 K": [479, 290, 136, 38], "600 K": [52, 380, 217, 76], "900 K": [-100, 104, 263, 115]}, "seebeck_coefficient_with_scattering_by_density_of_states_microvolt_per_K": {"300 K": [366, 188, 81, 16], "600 K": [-88, 280, 148, 35], "900 K": [-190, -46, 182, 55]}, "seebeck_coefficient_by_axis_microvolt_per_K": {"a": {"300 K": [485, 296, 138, 38], "600 K": [59, 382, 218, 76], "900 K": [-93, 110, 263, 114]}, "c": {"300 K": [468, 281, 133, 38], "600 K": [37, 374, 215, 77], "900 K": [-112, 91, 262, 116]}}, "conductivity_over_relaxation_time_1e18_per_ohm_m_s": {"300 K": [0.053, 0.52, 5.2, 49], "600 K": [0.15, 0.53, 5.1, 47], "900 K": [1.1, 1.1, 5.1, 46]}, "conductivity_over_relaxation_time_by_axis_1e18_per_ohm_m_s": {"a": {"300 K": [0.051, 0.51, 5.2, 49], "600 K": [0.15, 0.53, 5.2, 48], "900 K": [1.1, 1.1, 5.1, 47]}, "c": {"300 K": [0.055, 0.54, 5.1, 47], "600 K": [0.15, 0.52, 5.0, 46], "900 K": [1.1, 1.1, 4.9, 45]}}, "undoped_seebeck_coefficient_microvolt_per_K": {"300 K": -322, "600 K": -173, "900 K": -121}, "undoped_seebeck_coefficient_with_scattering_by_density_of_states_microvolt_per_K": {"300 K": -329, "600 K": -254, "900 K": -202}, "undoped_seebeck_coefficient_by_axis_microvolt_per_K": {"a": {"300 K": -325, "600 K": -167, "900 K": -116}, "c": {"300 K": -318, "600 K": -185, "900 K": -133}}, "undoped_conductivity_over_relaxation_time_1e18_per_ohm_m_s": {"300 K": 0.001, "600 K": 0.16, "900 K": 1.1}, "undoped_conductivity_over_relaxation_time_by_axis_1e18_per_ohm_m_s": {"a": {"300 K": 0.00099, "600 K": 0.16, "900 K": 1.1}, "c": {"300 K": 0.0011, "600 K": 0.16, "900 K": 1.1}}, "undoped_carriers_of_each_sign_per_cm3": {"300 K": 5900000000000000.0, "600 K": 9.8e+17, "900 K": 7.3e+18}, "fermi_level_below_the_valence_band_top_eV": {"300 K": [-0.06, 0.0, 0.09, 0.32], "600 K": [-0.18, -0.08, 0.06, 0.31], "900 K": [-0.21, -0.16, 0.0, 0.29]}, "conductivity_mass_in_electron_masses": {"300 K": [0.54, 0.54, 0.54, 0.58], "600 K": [0.55, 0.55, 0.55, 0.59], "900 K": [0.56, 0.56, 0.56, 0.61]}, "seebeck_mass_in_electron_masses": {"300 K": [0.89, 0.94, 1.1, 1.3], "600 K": [1.1, 1.1, 1.2, 1.3], "900 K": [1.2, 1.2, 1.3, 1.4]}, "highest_power_factor_over_relaxation_time_1e10_W_per_m_K2_s": {"300 K": 10, "600 K": 30, "900 K": 61}, "doping_at_that_power_factor_per_cm3": {"300 K": 2e+20, "600 K": 4e+20, "900 K": 1e+21}, "seebeck_coefficient_at_that_power_factor_microvolt_per_K": {"300 K": 104, "600 K": 125, "900 K": 115}, "gap_of_these_bands_eV": 0.4}, "ground_state": {"method": "r²SCAN", "program": "dft", "energy_above_hull_meV_per_atom": 59, "magnetic_order": "none"}, "notes_on_the_results": {"notes": ["The undoped crystal's own electrons and holes change the coefficient by 10 μV/K or more up to 10¹⁹ per cm³ at 600 K and up to 10¹⁹ at 900 K, and the second set's often at heavier doping and lower temperature too. Those values, of which some even have their sign reversed, hang on the gap, and on giving electrons and holes the same relaxation time. r²SCAN usually makes a gap too narrow. HSE06 gives these bands a gap of 0.94 eV.", "The bands have a gap of 0.40 eV, against a gap of 0.41 eV without spin–orbit coupling.", "Within 0.3 eV of their top, the valence bands have maxima at Γ (one valley), at Γ (one valley, 0.03 eV lower) and at Γ (one valley, 0.07 eV lower).", "The highest power factor is sought among the dopings of 10¹⁷ to 10²¹ per cm³ that give the coefficient the carriers' own sign, and leave the Fermi level within 0.5 eV of the gap. At 900 K it is still rising at one of those limits.", "The remaining notes are on the crystal's structure and ground state.", "In r²SCAN, a gap as narrow as this crystal's is often half the real one, or less."]}, "run_times": {"this_property": ["r²SCAN+SOC single point with band energies, 2 runs (4 atoms, 432 k-points): 10 s (bands at 23 k-points) and 13 s (bands at 98 k-points) on 4 vCPUs (AMD EPYC).", "r²SCAN+SOC single point with band energies, 2 runs (4 atoms, 432 k-points): 6 s (bands at 131 k-points) and 6 s (bands at 129 k-points) on 16 vCPUs (AMD EPYC).", "BoltzTraP2, band interpolation and Boltzmann transport (4 atoms, 4 bands, 341 irreducible k-points): 30 s on 4 vCPUs (AMD EPYC).", "BoltzTraP2, band interpolation and search for valleys (4 atoms, 4 bands, 341 irreducible k-points): 29 s on 4 vCPUs (AMD EPYC).", "Together these used 8.7 vCPU-minutes."]}}